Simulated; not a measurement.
{"formula": "CaAu2InGa", "space_group": "P4/nmm", "property": "relaxed structure and formation energy", "method": {"name": "r²SCAN", "program": "our DFT code", "known_error": "On alloys and other crystals with few anions or none in our tests, it missed measured formation enthalpies by 0.05 eV per atom and volumes by 1.5% on average. Its competing phases and elements may have used any of our builds. Put on one zero, their energies agreed within 0.13 meV per atom in nine of ten, but about one magnetic run in fifty ended in another state."}, "notes": ["A learned potential took the relaxation's first steps, and DFT finished it. No distortion of lower symmetry was looked for, except any that an order of spins or orbitals brings, so the crystal may be unstable against one.", "The values with spin–orbit coupling rest on a further run, with no atom moved. All the others leave it out. In our tests on six compounds, our DFT code and VASP differed by 0.01 eV per atom on average in the coupling's effect on the formation energy.", "The hull is built from a list of measured and predicted phases of these elements, in the same method. Most of those were relaxed by a learned potential and then loosely by DFT, which in a few left the potential's cell as it was.", "In our tests the cohesive energies of 22 transition metals missed by 0.4 eV per atom on average, and a compound carries its elements' errors in proportion.", "The states at the Fermi level are averaged over about 0.1 eV.", "A label such as Au1 counts that element's sites, in the structure's order.", "The formation energy is relative to fcc Ca, fcc Au, tetragonal In and α-Ga.", "Our list of phases has no other structure of this formula, so none was compared."], "values": {"formation_energy_eV_per_atom": -0.544, "energy_above_hull_meV_per_atom": 59, "cohesive_energy_eV_per_atom": 3.38, "band_gap_eV": 0.0, "states_at_fermi_level_per_eV_per_atom": 0.39, "unenhanced_sommerfeld_coefficient_mJ_per_K2_per_mol_of_atoms": 0.93, "density_g_per_cm3": 9.27, "volume_Å3_per_atom": 22.15, "magnetic_order": "none", "formation_energy_with_spin_orbit_eV_per_atom": -0.559, "band_gap_with_spin_orbit_eV": 0.0, "states_at_fermi_level_with_spin_orbit_per_eV_per_atom": 0.4, "dimensions_of_bonding": 3, "is_polar": false, "nearest_neighbours_Å": {"Au–Ga": 2.59, "Au–In": 2.67, "Ca–Au": 3.39}, "neighbours": {"Ca": "8 Au (4 at 3.39 and 4 at 3.73 Å), 4 Ga at 3.42 Å and 4 In at 3.45 Å", "Au1": "4 In at 2.74 Å, 4 Au at 3.15 Å and 4 Ca at 3.73 Å [distorted cuboctahedron]", "Au2": "4 Ga at 2.59 Å, 1 In at 2.67 Å and 4 Ca at 3.39 Å", "In": "5 Au (1 at 2.67 and 4 at 2.74 Å) and 4 Ca at 3.45 Å", "Ga": "4 Au at 2.59 Å, 4 Ga at 3.15 Å and 4 Ca at 3.42 Å [distorted cuboctahedron]"}, "lowest_mixture_of_other_formulas": [{"formula": "CaAu2Ga2", "space_group": "P4/nmm", "share_of_atoms": 0.5, "formation_energy_eV_per_atom": -0.605, "structure_is_by_analogy": true}, {"formula": "Ca2Au3In4", "space_group": "Pnma", "share_of_atoms": 0.311, "formation_energy_eV_per_atom": -0.626, "structure_is_from": "the Materials Project"}, {"formula": "Ca4Au10In3", "space_group": "Cmce", "share_of_atoms": 0.131, "formation_energy_eV_per_atom": -0.668, "structure_is_from": "the Materials Project"}, {"formula": "AuIn2", "space_group": "Fm-3m", "share_of_atoms": 0.058, "formation_energy_eV_per_atom": -0.312, "structure_is_from": "the Materials Project"}], "energy_above_that_mixture_meV_per_atom": 59}, "structure": {"origin_choice": 2, "cell": {"a": 4.45, "c": 11.188}, "sites": [["Ca", "2c", 0.25, 0.25, 0.2678], ["Au", "2a", 0.75, 0.25, 0], ["Au", "2c", 0.25, 0.25, 0.6189], ["In", "2c", 0.25, 0.25, 0.8577], ["Ga", "2b", 0.75, 0.25, 0.5]], "relaxed_in": "r²SCAN", "before_relaxation": {"source": "a calculated one from the Open Quantum Materials Database", "space_group": "P4/nmm", "origin_choice": 2, "cell": {"a": 4.496, "c": 11.356}, "sites": [["Ca", "2c", 0.25, 0.25, 0.2675], ["Au", "2a", 0.75, 0.25, 0], ["Au", "2c", 0.25, 0.25, 0.6203], ["In", "2c", 0.25, 0.25, 0.8579], ["Ga", "2b", 0.75, 0.25, 0.5]]}}, "notes_on_the_results": {"notes": ["No lower state came from starting with parallel spins."]}, "run_times": {"relaxation_and_ground_state": ["The learned potential PET-MAD, first guess at the structure, which DFT may not use (10 atoms): 14 s on 4 vCPUs (Intel Xeon).", "Our DFT code, r²SCAN single point, 5 runs (10 atoms): from 10 s (75 k-points, spin-polarised) to 21 s (384 k-points) on 4 vCPUs, summing to 73 s.", "Our DFT code, r²SCAN relaxation, 2 runs (10 atoms, 6 steps): 13 s (196 k-points) and 14 s (384 k-points) on 16 vCPUs (AMD EPYC).", "Our DFT code, r²SCAN single point with band energies (10 atoms, 196 k-points, bands at 121 k-points): 13 s on 16 vCPUs (AMD EPYC).", "Our DFT code, r²SCAN single point with density of states (10 atoms, 147 k-points, 1,176-point k-mesh for the density of states): 8 s on 16 vCPUs (AMD EPYC).", "Our DFT code, r²SCAN+SOC single point with density of states (10 atoms, 147 k-points, 1,176-point k-mesh for the density of states): 60 s on 16 vCPUs (AMD EPYC).", "Together these used 35 vCPU-minutes."]}}